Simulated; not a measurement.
{"formula": "Sc7Bi", "space_group": "Fm-3m", "property": "Bader charges", "method": {"name": "r²SCAN, with Bader's analysis of the density", "program": "our DFT code", "known_error": "In our tests on over 100 crystals, our DFT code's and VASP's mean charges of an element differed by 0.01 e in the median, and by about 0.3 e at most, in perchlorates, where our DFT code's match a calculation with all the electrons."}, "notes": ["A Bader charge is not an oxidation state: in a salt it's usually smaller, and in an alloy it also counts how the atoms share the space.", "Our own script averages the atoms' charges, and gives any maximum of the density on a bond between two like atoms of a non-metal or metalloid to those atoms.", "Electrons between the atoms, as in an electride, count as an atom's unless the density has a maximum there.", "The values leave out spin–orbit coupling.", "The remaining notes are on the crystal's structure and ground state.", "r²SCAN can give a metal moments that are too large, or that the real one lacks, and can choose the wrong order."], "caution": "Some of these results are doubtful; see the notes after them.", "structure": {"cell": {"a": 9.231}, "sites": [["Sc", "4a", 0, 0, 0], ["Sc", "24d", 0, 0.25, 0.25], ["Bi", "4b", 0.5, 0.5, 0.5]], "relaxed_in": "r²SCAN", "starting_structure": "a calculated one from the Alexandria database"}, "values": {"mean_charges_e": {"Sc": null, "Bi": -2.12}, "mean_basin_volumes_Å3": {"Sc": 20.5, "Bi": 42.4}, "electrons_outside_the_atoms_per_formula_unit": null}, "ground_state": {"method": "r²SCAN", "program": "our DFT code", "energy_above_hull_meV_per_atom": 107, "magnetic_order": "ferromagnetic", "kind_of_order_is_decided_in_this_method": false}, "notes_on_the_results": {"notes": ["The density has maxima away from the nuclei, whose 1.34 electrons per formula unit belong to no atom.", "Some are so faint that a small change of the density could remove them. Sc has +0.49 e with them and about +0.30 without, so its charge is not settled.", "The basins leave out 6% of the cell, where the density is under 0.001 electrons per bohr³ or belongs to no atom.", "The remaining notes are on the crystal's structure and ground state.", "The magnetic order is undecided, since the lowest states are too close to rank with confidence."]}, "run_times": {"this_property": ["Our DFT code, r²SCAN single point with Bader charges (8 atoms, 8×8×8 k-mesh, spin-polarised): 60 s on 4 vCPUs (Intel Xeon)."]}}